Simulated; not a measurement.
{"material": "amorphous Zn₈₀Al₁₁In₉ oxide", "family": "amorphous oxide semiconductors", "design": {"base": "Zn", "second": "In", "second_percent": 9, "third": "Al", "third_percent": 11, "fourth": null, "fourth_percent": 0}, "nominal_atomic_percent": {"Al": 5.24, "In": 4.29, "O": 52.38, "Zn": 38.1}, "method": "One cell of this glass, which learned potentials quenched from the melt and DFT then relaxed. One cell's values scatter about the glass's. Springs kept the hot anions from pairing. So fast a quench leaves more disorder than a real glass has, and the composition may really crystallise or unmix. VASP then calculated the cells in r²SCAN+rVV10 at one k-point, without spin. A cell counts as relaxed if no force is over 0.15 eV/Å. A learned potential proposes how the ions follow a strain or a field, and directions in which it slides are pinned. That can leave one cell's modulus a fifth too high. The moduli are Voigt's averages, an upper bound. Neighbours are counted within 1.32 times the cation's usual distance to its three nearest anions, and their means are over the cations. The mean bond length averages each kind of bond's median. The formation energy is from the elements' crystals and molecules, whose runs had their own cutoff and k-meshes, with no correction. The electrons' responses are plain r²SCAN's. ε∞ is from our DFT code, by perturbation theory on a 3×3×3 mesh, with the cells as VASP had relaxed them. The ions' part of κ is VASP's, with Born charges from a finite field at one k-point. The spectrum is VASP's, of independent electrons on a 3×3×3 mesh, with the empty bands raised by HSE06's shift. Tauc's line is fitted where α is 30,000 to 200,000 per cm, and no gap is given where it ends well below the cells' lowest transitions. The index is at 633 nm, from our DFT code's ε∞, with that spectrum's dispersion.", "check_against_measurements": {"summary": "Against measurements on dense films and bulk glasses of oxides and oxynitrides, this method's mean error, and its root-mean-square error in a change, were: density 1% low and 5% (45 cases); Young's modulus 18% low and 21% (29 cases); index 1% high and 3% (34 cases); dielectric constant κ 3% low and 37% (76 cases); Tauc gap 13% low and 23% (31 cases, and 1 with no value). Over amorphous materials of all sorts, they were 1% high and 2% for 50 bond lengths, and 1% high and 13% for 53 coordination numbers. No formation energy or thermal conductivity was compared. Those cases had ε∞ from VASP's finite field at one k-point, so the index and κ with our DFT code's ε∞ haven't been compared with measurements.", "properties": {"density": {"bar": "met", "least_change_taken_as_resolved": "12%"}, "Young's modulus": {"bar": "missed, with an error in a change of 21% (23% among films), against a bar of 11% and 64% for predicting no change", "least_change_taken_as_resolved": "26%"}, "refractive index": {"bar": "missed, with an error in a change of 4.1% among films, against a bar of 3.5% and 19% for predicting no change", "least_change_taken_as_resolved": "7%"}, "dielectric constant κ": {"bar": "missed, with an error in a change of 37% (45% among films), against a bar of 15% and 90% for predicting no change", "least_change_taken_as_resolved": "57%"}, "mean bond length": {"bar": "missed, with an error in a change of 2.7% among films, against a bar of 2% and 22% for predicting no change", "least_change_taken_as_resolved": "4%"}, "mean coordination number": {"bar": "missed, with an error in a change of 13% (15% among films), against a bar of 10% and 69% for predicting no change", "least_change_taken_as_resolved": "17%"}}}, "atoms_in_the_cell": {"Al": 5, "In": 5, "O": 54, "Zn": 39}, "density_g_per_cm3": 5.448, "youngs_modulus_gpa": 91.252, "mean_coordination": 4.204, "mean_bond_length_angstrom": 1.98, "formation_energy_ev_per_atom": -1.758, "static_dielectric_constant": 12.617, "refractive_index": 2.097, "bulk_modulus_gpa": 97.402, "shear_modulus_gpa": 33.952, "electronic_dielectric_constant": 4.133, "hse06_gap_between_levels_at_gamma_ev": 2.439, "failures": [], "structure_from_the_learned_potential": {"cubic_cell_side_angstrom": 10.812, "positions_angstrom": {"Al": [[4.675, 0.486, 4.755], [0.763, 1.333, 8.532], [0.43, 4.262, 10.009], [2.44, 4.476, 1.567], [1.304, 3.178, 5.535]], "In": [[7.566, 0.091, 5.171], [3.167, 1.987, 10.06], [5.171, 7.812, 9.16], [5.685, 1.297, 8.067], [8.62, 6.239, 8.432]], "O": [[3.183, 6.45, 5.132], [1.354, 7.987, 9.656], [2.574, 5.801, 7.805], [3.741, 0.745, 8.353], [6.754, 8.662, 10.54], [4.652, 1.64, 3.401], [8.44, 9.042, 5.67], [9.89, 1.273, 9.09], [4.526, 6.005, 10.036], [9.887, 7.068, 4.043], [2.364, 10.333, 2.052], [7.308, 10.71, 8.126], [1.339, 2.883, 9.385], [0.623, 4.844, 5.546], [3.897, 8.771, 10.679], [5.073, 2.818, 9.638], [7.862, 0.62, 0.263], [3.639, 8.745, 7.871], [7.322, 5.316, 9.656], [9.251, 8.38, 8.894], [1.1, 4.665, 2.7], [8.039, 1.061, 3.35], [3.022, 3.448, 5.275], [6.416, 6.698, 4.372], [6.171, 3.732, 4.276], [9.039, 1.396, 5.872], [0.923, 10.522, 7.55], [1.667, 7.794, 2.941], [5.748, 1.275, 5.933], [5.811, 10.02, 4.368], [9.884, 3.847, 0.31], [10.21, 9.369, 1.05], [8.426, 5.759, 6.435], [7.14, 2.813, 7.81], [4.675, 7.714, 2.229], [0.489, 2.251, 4.267], [6.645, 7.451, 7.768], [6.979, 5.938, 1.606], [1.743, 5.12, 0.089], [9.004, 4.258, 3.496], [9.673, 6.694, 1.076], [3.127, 10.597, 5.126], [6.937, 3.19, 1.376], [5.397, 4.819, 7.009], [10.404, 1.263, 1.609], [0.106, 10.059, 4.456], [0.71, 7.642, 6.649], [2.552, 2.684, 1.359], [4.743, 0.763, 0.523], [3.933, 4.99, 2.38], [10.511, 5.375, 8.845], [0.905, 2.142, 6.887], [1.662, 0.395, 10.011], [7.845, 8.892, 2.532]], "Zn": [[5.136, 6.036, 1.064], [5.71, 4.536, 8.944], [6.563, 2.237, 2.967], [10.574, 8.012, 2.444], [7.167, 5.057, 3.297], [0.834, 2.453, 2.412], [8.817, 10.654, 1.947], [2.569, 6.365, 9.652], [2.861, 10.489, 7.002], [8.163, 9.997, 9.822], [10.391, 8.494, 5.372], [10.524, 7.82, 10.586], [6.296, 1.913, 0.172], [2.731, 7.523, 6.72], [8.653, 1.676, 7.75], [0.134, 0.653, 5.76], [5.443, 9.875, 0.361], [7.859, 7.575, 1.036], [9.609, 5.32, 5.029], [7.751, 8.955, 7.441], [1.869, 9.752, 3.859], [7.914, 4.535, 0.443], [0.699, 5.73, 7.268], [5.98, 8.82, 2.976], [3.569, 4.862, 6.454], [2.962, 8.455, 1.598], [9.335, 2.375, 4.064], [8.055, 7.772, 4.188], [1.529, 6.098, 4.066], [0.791, 10.713, 0.874], [0.256, 8.816, 8.139], [6.51, 6.22, 6.247], [9.42, 1.911, 0.06], [2.606, 9.582, 9.49], [4.239, 3.578, 3.812], [3.518, 1.022, 2.007], [6.442, 3.339, 6.116], [10.105, 5.013, 2.002], [4.486, 6.604, 3.8]]}}, "structure_relaxed_by_dft": {"cubic_cell_side_angstrom": 10.791, "positions_angstrom": {"Al": [[4.659, 0.491, 4.751], [0.75, 1.319, 8.522], [0.418, 4.266, 9.998], [2.44, 4.464, 1.566], [1.296, 3.156, 5.532]], "In": [[7.548, 0.089, 5.166], [3.155, 1.992, 10.039], [5.179, 7.798, 9.15], [5.67, 1.314, 8.048], [8.588, 6.249, 8.412]], "O": [[3.178, 6.422, 5.126], [1.369, 7.988, 9.653], [2.567, 5.781, 7.799], [3.721, 0.773, 8.315], [6.768, 8.651, 10.499], [4.651, 1.631, 3.387], [8.431, 9.023, 5.665], [9.859, 1.214, 9.098], [4.516, 5.997, 10.016], [9.881, 7.042, 4.038], [2.348, 10.304, 2.025], [7.282, 10.699, 8.115], [1.311, 2.875, 9.381], [0.623, 4.822, 5.536], [3.917, 8.77, 10.646], [5.05, 2.828, 9.614], [7.827, 0.624, 0.274], [3.654, 8.736, 7.843], [7.298, 5.334, 9.645], [9.243, 8.374, 8.879], [1.106, 4.634, 2.706], [8.015, 1.05, 3.349], [3.017, 3.402, 5.285], [6.397, 6.706, 4.353], [6.16, 3.729, 4.269], [9.024, 1.387, 5.862], [0.914, 10.499, 7.517], [1.666, 7.771, 2.922], [5.734, 1.288, 5.92], [5.788, 9.988, 4.39], [9.855, 3.841, 0.315], [10.174, 9.345, 1.028], [8.394, 5.705, 6.431], [7.142, 2.819, 7.808], [4.658, 7.701, 2.215], [0.491, 2.226, 4.264], [6.636, 7.432, 7.745], [6.968, 5.945, 1.605], [1.731, 5.117, 0.099], [8.978, 4.244, 3.486], [9.652, 6.674, 1.074], [3.102, 10.58, 5.098], [6.924, 3.198, 1.368], [5.387, 4.807, 6.992], [10.382, 1.259, 1.614], [0.091, 10.027, 4.418], [0.721, 7.619, 6.639], [2.557, 2.677, 1.346], [4.724, 0.765, 0.498], [3.933, 4.974, 2.382], [10.476, 5.389, 8.845], [0.883, 2.143, 6.893], [1.661, 0.394, 9.972], [7.829, 8.885, 2.537]], "Zn": [[5.131, 6.025, 1.058], [5.69, 4.543, 8.928], [6.554, 2.237, 2.955], [10.548, 8.008, 2.439], [7.151, 5.055, 3.287], [0.848, 2.436, 2.412], [8.8, 10.633, 1.957], [2.564, 6.363, 9.641], [2.85, 10.475, 6.979], [8.202, 10.003, 9.8], [10.381, 8.473, 5.37], [10.509, 7.78, 10.557], [6.275, 1.926, 0.159], [2.745, 7.501, 6.706], [8.644, 1.663, 7.742], [0.13, 0.636, 5.738], [5.47, 9.87, 0.361], [7.849, 7.577, 1.03], [9.585, 5.291, 5.027], [7.721, 8.952, 7.43], [1.865, 9.71, 3.834], [7.91, 4.55, 0.447], [0.692, 5.709, 7.26], [5.961, 8.801, 2.98], [3.558, 4.828, 6.458], [2.955, 8.437, 1.565], [9.318, 2.365, 4.048], [8.051, 7.756, 4.183], [1.518, 6.079, 4.067], [0.778, 10.691, 0.849], [0.268, 8.798, 8.129], [6.478, 6.214, 6.219], [9.382, 1.916, 0.075], [2.628, 9.577, 9.463], [4.227, 3.562, 3.818], [3.516, 1.002, 2.004], [6.468, 3.347, 6.105], [10.092, 5.004, 2.013], [4.466, 6.585, 3.781]]}}, "run_times": ["r²SCAN response to a field in our DFT code, 4 runs (96 to 103 atoms): 24 to 32 s each on one H100."]}